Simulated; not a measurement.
{"formula": "Na2NiCrF7", "space_group": "Imma", "property": "surface energy and band edges", "of": {"face": "(0 1 0)", "terminations": ["Na (out of NaNiF), with 2 F at 1.37 Å beneath it as cut", "NiF (out of NaNiF), with 2 F at 1.37 Å beneath it as cut"]}, "method": {"name": "r²SCAN+U (U = 2.4 eV on Ni and 1 eV on Cr) on a slab, with HSE06 for the band edges that are marked so", "program": "dft", "known_error": "Magnets with a gap are untested, and on ten faces of other crystals ionisation energies were on average 0.8 eV too low in r²SCAN and 0.4 eV off in HSE06, and up to 1.7 and 1.1 too low. No slab in those tests had a U."}, "notes": ["The slab was started in the crystal's magnetic order, and no other was tried at the face.", "The band edges are the crystal's own, and leave out the face's states in the gap, which either side may hold.", "The moments are sizes, for each element's outermost atoms, however deep those lie. Each is within a sphere whose radius is about 0.4 of its atom's shortest bond, so a change in that bond at the face changes the value by that alone.", "The cut shares one plane's atoms unevenly between the two sides, and a face that ends in a whole plane can have very different values.", "The cut breaks 18.9 Na–F (2.43 to 2.76 Å) and 7.5 Ni–F (1.99 Å) bonds per nm², for the two new faces together.", "The slab's two sides differ, so its energy and stress are their means, and any pair of numbers is in the order of the terminations.", "With a U, the d or f electrons at a face may have several states, and no other was sought.", "The slab is bare and stoichiometric. A learned potential (PET-OMat) chose its cut and starting positions, from which r²SCAN+U relaxed it, with its middle held. A reconstruction may have been missed.", "The remaining notes are on the crystal's structure and ground state.", "In our tests on five chlorides and bromides, the gap in r²SCAN with a U was up to 1.5 eV too narrow. We have tested no fluoride, whose gap may be several eV too narrow.", "r²SCAN+U can choose the wrong magnetic order, or give one to a crystal that really has none."], "caution": "The crystal's structure or ground state is in some doubt; see the notes after the results.", "values": {"mean_surface_energy_J_per_m2": 0.79, "ionisation_energy_eV": [5.24, 6.07], "electron_affinity_eV": [1.23, 2.06], "ionisation_energy_hse06_eV": [6.11, 6.86], "electron_affinity_hse06_eV": [0.7, 1.45], "filled_surface_states_above_valence_top_eV": 0.26, "empty_surface_states_below_conduction_bottom_eV": 1.12, "mean_tensile_surface_stress_averaged_over_directions_N_per_m": -0.4, "outer_atoms_move_out_from_slab_middle_A": [{"Na": -0.69}, {"Ni": -0.09, "F": 0.47}], "moment_within_spheres_of_topmost_atoms_μB": [{"Cr": 2.39, "Ni": 1.74}, {"Cr": 2.32, "Ni": 1.68}], "their_moment_within_spheres_in_the_crystal_μB": [{"Cr": 2.4, "Ni": 1.74}, {"Cr": 2.4, "Ni": 1.74}]}, "structure": {"cell": {"a": 7.161, "b": 10.209, "c": 7.404}, "sites": [["Na", "4a", 0, 0, 0], ["Na", "4c", 0.25, 0.25, 0.25], ["Ni", "4d", 0.25, 0.25, 0.75], ["Cr", "4b", 0, 0, 0.5], ["F", "4e", 0, 0.25, 0.8576], ["F", "8h", 0, 0.0899, 0.2708], ["F", "16j", 0.1989, 0.1156, 0.5615]], "relaxed_in": "r²SCAN+U (U = 2.4 eV on Ni and 1 eV on Cr)", "starting_structure": "a measured one from the Crystallography Open Database", "slab": {"atoms": 88, "thickness_A": 20.4, "surface_cell": {"a": 7.16, "b": 7.4, "gamma": 90.0}}}, "ground_state": {"method": "r²SCAN+U", "program": "dft", "energy_above_hull_meV_per_atom": 2, "magnetic_order": "ferrimagnetic", "kind_of_order_is_decided_in_this_method": false}, "notes_on_the_results": {"notes": ["Another cut of this face gives 0.85 J/m².", "The remaining notes are on the crystal's structure and ground state.", "The magnetic order is undecided, since the lowest states are too close to rank with confidence."]}, "run_times": {"this_property": ["The learned potential PET-OMat, first guess at the structure, which DFT may not use (22 atoms): 8 s on 4 vCPUs (AMD EPYC).", "The learned potential PET-OMat, screening and relaxations of candidate slabs, 4 runs: from 1.7 min (at most 96 atoms, 1 face) to 8.2 min (at most 96 atoms, 11 faces) on 16 vCPUs, summing to 14 min.", "r²SCAN+U single point, 19 runs (spin-polarised): from 23 s (44 atoms, 4 k-points, cell with vacuum) to 21 min (66 atoms, 64 k-points, cell with vacuum) on 16 vCPUs, summing to 59 min.", "r²SCAN+U single point, 3 runs (22 atoms, 45 k-points, spin-polarised): 42 to 75 s each on 4 vCPUs (Intel Xeon), summing to 3.0 min.", "r²SCAN+U relaxation in a fixed cell, 8 runs (spin-polarised, cell with vacuum): from 73 s (88 atoms, 9 k-points, 5 steps) to 12 min (132 atoms, 6 k-points, 7 steps) on 16 vCPUs, summing to 29 min.", "r²SCAN+U single point with band energies, 4 runs (spin-polarised, cell with vacuum): from 2.1 min (66 atoms, 9 k-points, bands at 13 k-points) to 12 min (132 atoms, 6 k-points, bands at 17 k-points) on 16 vCPUs (Intel Xeon), summing to 21 min.", "r²SCAN+U single point with band energies (22 atoms, 3×3×3 k-mesh, bands at 1 k-point, spin-polarised): 29 s on 4 vCPUs (Intel Xeon).", "HSE06 single point with band energies (22 atoms, 3×3×3 k-mesh, bands at 3 k-points, spin-polarised): 50 s on 16 vCPUs (Intel Xeon).", "HSE06 single point, 4 runs (spin-polarised, cell with vacuum): from 3.6 min (44 atoms, 4 k-points) to 7.0 min (66 atoms, 4 k-points) on 16 vCPUs (Intel Xeon), summing to 21 min.", "Together these used 39 vCPU-hours.", "These runs were for 5 cuts of its faces together."]}}